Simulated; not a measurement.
{"material": "amorphous SiO₂/largely crystalline HfO₂ with an oxide layer of U", "family": "dipole layers between amorphous silica and largely crystalline hafnia", "design": {"dopant": "U", "codopant": null, "share": 50}, "added_cations_1e14_per_cm2": {"U": 7.26}, "method": "Learned potentials made this structure. NEP89 quenched the two films, and PET-MAD relaxed them, and then, with every mass set to 25 u, melted the middle of the stack at 5000 K, held it at 3200 K for 4.5 ps, cooled it to 1400 K in 9 ps and then to 100 K, and relaxed it. r²SCAN at 500 eV (PAW, Γ point, dipole correction) then relaxed it for up to 12 steps, towards 0.12 eV/Å. Atoms tagged 0 stayed where the potentials put them, and those tagged 2 moved as one body. The undoped stacks' and crystalline oxides' values were calculated beforehand in the DFT code, with the same PAW files. A threshold shift is the vacuum step of a blank, which is the same stack with a layer of HfO₂, less this stack's.", "check_against_measurements": "This method missed its check: for six elements, differences between mean shifts were 0.32 V off, where 0.25 was allowed and predicting no change gives 0.44. That supports a large change's direction, and not its size. The other quantities are unchecked. No measured shift was compared for U.", "limits": "There is no silicon channel, gate metal or fixed charge, and the layer was put at the interface by hand. The potentials have no explicit long-range electrostatics. PET-MAD's energies favour large dipoles more than r²SCAN's do, so it probably exaggerates differences between layers. The slab's free faces can set its gap. The melt's height is fixed by an assumed volume for each oxide, which the added thickness mostly repeats.", "note": "This is one small glass. Its step scatters from glass to glass by 0.6 to 1.2 V, depending on the layer, so only the mean of many is a prediction. A state's shares are as the DFT code divides it among the atoms, and another division would give other shares.", "zero_of_the_shifts": "The blank only adds HfO₂ to HfO₂, which should shift nothing, yet its vacuum step lies 0.26 ± 0.05 V from that of the stack with no layer, for an unknown cause. So the zero of these shifts is unsure by about that much, and those from the blank were mostly more negative than the measured ones.", "threshold_shift_of_all_cells_V": {"mean": -0.264, "standard_error": 0.067, "cells": 119, "mean_from_the_stack_with_no_layer": -0.005}, "r2SCAN": {"vacuum_step_hafnia_less_silica_eV": -1.145, "slab_gap_eV": 1.223, "highest_filled_state_shares": {"Si": 0.0, "O": 0.96, "Hf": 0.04, "U": 0.0}, "lowest_empty_state_shares": {"Si": 0.0, "O": 0.12, "Hf": 0.0, "U": 0.88}, "threshold_shift_V": -0.363, "largest_force_left_eV_per_angstrom": 0.448, "dopants": {"U": {"effective_coordination_number": 4.74, "oxygen_bond_angstrom": 2.026, "share_of_its_oxygens_on_Si": 0.24, "share_of_its_oxygens_on_Hf": 0.39}}, "Si_O_Si_bridges": 42, "oxygens_on_one_Si": 12, "O_O_bonds": 0}, "structure_from_the_learned_potentials": {"cell_angstrom": [10.5, 10.5, 31.0], "elements": "Si O O O O O O Si O Si O O Si O Si Si O O O O O O O Si O Si Si Si O Si O O Si O Si O O O Si Si O O O O O O Si Si O O O O O O Si Si O O O O O Si Si O O O O Si O Si O Si O Hf Hf O Hf Hf Hf O O Hf Hf O O Hf Hf O Hf O O O O O O O Hf O Hf Hf O O O Hf O O O O O O Hf O O Hf O O O Hf O O O Hf O O O Hf O Hf O O O O O O O Hf Hf O Hf Hf O O O O O O O O O O U O O O O O U U O U O O U O O U O O O O O O O U U O", "tags": "00010101010100010110011010101001110000010110100111100011001011001011111012222121222122121121212221111221221122111111122222211221112121211221211111111111111111111111111111111111", "positions_angstrom": [[4.192, 7.309, 6.451], [10.113, 2.678, 7.127], [5.676, 0.878, 5.329], [3.298, 0.447, 15.146], [7.445, 2.252, 6.834], [2.335, 6.104, 14.55], [2.158, 2.069, 6.605], [5.328, 8.576, 11.892], [2.629, 6.923, 6.223], [0.239, 2.823, 12.243], [1.363, 6.406, 8.552], [2.319, 6.144, 11.015], [7.486, 5.762, 8.785], [6.693, 7.176, 8.672], [5.198, 10.013, 6.148], [8.474, 0.287, 9.983], [8.448, 8.192, 6.584], [7.756, 5.094, 10.212], [10.079, 8.498, 12.74], [10.499, 6.681, 6.184], [5.989, 3.708, 5.461], [4.08, 4.664, 12.378], [0.844, 8.266, 10.41], [3.377, 1.341, 7.401], [9.794, 10.391, 10.842], [1.363, 6.176, 6.924], [7.546, 8.746, 20.881], [5.959, 2.256, 6.211], [5.276, 10.1, 12.454], [1.162, 3.162, 7.287], [6.44, 9.789, 7.169], [8.552, 5.992, 12.457], [1.082, 6.688, 10.113], [8.885, 10.015, 14.939], [8.837, 1.728, 7.432], [5.156, 6.067, 6.092], [8.263, 9.516, 8.987], [6.666, 4.734, 7.831], [5.213, 7.354, 9.289], [9.04, 5.108, 11.209], [4.788, 8.552, 5.545], [5.524, 2.275, 12.192], [4.796, 6.046, 10.163], [4.737, 2.256, 7.311], [7.167, 0.548, 10.892], [1.644, 3.34, 8.843], [6.424, 5.077, 6.237], [6.35, 0.873, 12.264], [7.447, 1.023, 13.424], [0.886, 3.815, 13.4], [9.484, 3.596, 11.561], [8.926, 6.031, 8.102], [8.643, 1.626, 9.039], [3.774, 10.405, 6.817], [4.078, 3.005, 12.122], [7.323, 6.77, 13.168], [4.245, 7.67, 8.049], [7.83, 5.786, 5.736], [5.161, 8.631, 10.281], [1.404, 4.589, 6.6], [1.587, 10.103, 12.212], [0.32, 9.332, 11.528], [8.938, 6.659, 6.591], [8.978, 0.225, 6.819], [8.137, 9.878, 21.886], [2.813, 1.052, 8.898], [10.296, 5.845, 10.553], [2.301, 2.303, 9.881], [1.183, 2.213, 11.054], [3.845, 6.029, 11.496], [6.799, 7.98, 12.247], [8.029, 9.513, 7.377], [0.701, 9.468, 22.005], [9.627, 1.59, 25.244], [4.379, 9.423, 24.143], [0.88, 7.984, 25.668], [6.128, 1.588, 25.245], [9.873, 0.593, 21.598], [9.627, 6.839, 25.243], [8.378, 3.8, 14.083], [2.629, 8.307, 23.851], [7.877, 9.426, 24.147], [2.629, 6.836, 25.24], [3.901, 3.826, 21.964], [0.875, 5.544, 25.61], [0.878, 4.173, 24.142], [6.388, 5.894, 21.498], [7.873, 5.546, 25.617], [1.513, 9.202, 20.211], [9.488, 5.568, 19.831], [7.879, 2.738, 25.67], [8.672, 2.205, 21.388], [6.128, 3.059, 23.855], [6.996, 1.469, 19.649], [7.879, 7.988, 25.671], [4.378, 7.985, 25.669], [7.877, 4.176, 24.145], [10.206, 5.987, 14.966], [3.122, 3.804, 18.027], [2.861, 2.06, 21.359], [2.779, 5.076, 19.599], [2.628, 3.056, 23.85], [4.376, 2.735, 25.669], [4.711, 10.246, 19.616], [7.873, 0.297, 25.619], [9.616, 0.337, 23.66], [1.824, 2.962, 16.8], [2.534, 2.465, 19.401], [0.881, 2.735, 25.668], [2.624, 0.332, 23.658], [9.726, 4.028, 21.046], [6.219, 5.732, 13.673], [9.916, 3.761, 16.111], [2.612, 6.889, 18.665], [0.786, 7.809, 18.682], [0.899, 1.884, 21.737], [3.424, 8.692, 18.976], [0.879, 9.423, 24.142], [9.627, 8.311, 23.855], [6.123, 0.336, 23.659], [0.875, 0.294, 25.612], [4.378, 4.174, 24.142], [2.625, 5.582, 23.658], [5.047, 3.17, 17.869], [5.384, 0.326, 17.882], [6.128, 6.836, 25.244], [6.122, 5.585, 23.657], [6.588, 2.443, 21.239], [10.205, 2.949, 19.172], [8.481, 8.558, 19.56], [4.379, 0.294, 25.615], [1.472, 0.197, 17.605], [6.129, 8.31, 23.856], [0.932, 4.524, 21.952], [9.616, 5.586, 23.658], [6.828, 1.679, 17.699], [9.402, 7.146, 18.611], [9.628, 3.061, 23.855], [2.628, 1.587, 25.242], [2.786, 5.6, 21.578], [4.378, 5.543, 25.614], [6.023, 9.127, 20.493], [2.076, 7.276, 20.72], [4.862, 1.37, 21.128], [3.056, 2.233, 13.106], [10.324, 1.503, 13.104], [1.194, 9.245, 14.802], [6.591, 6.48, 19.415], [6.21, 5.031, 16.127], [8.325, 6.032, 17.153], [6.171, 4.945, 18.293], [7.611, 7.384, 21.747], [7.602, 3.652, 18.027], [7.817, 4.371, 22.019], [10.498, 0.068, 19.732], [3.624, 2.9, 10.566], [4.445, 5.908, 15.089], [8.261, 4.976, 15.508], [8.0, 7.277, 14.566], [1.236, 4.608, 15.36], [6.007, 4.13, 20.298], [3.718, 4.199, 15.406], [9.949, 8.231, 14.8], [2.87, 0.087, 20.598], [0.296, 1.33, 15.51], [1.903, 0.622, 14.036], [8.833, 1.169, 17.295], [1.772, 5.542, 17.151], [4.274, 5.843, 17.683], [4.819, 7.643, 15.241], [4.55, 6.496, 21.641], [7.155, 2.236, 15.723], [9.709, 8.111, 16.686], [0.415, 1.554, 18.097], [8.837, 1.508, 14.936], [4.248, 7.389, 12.368]]}, "structure_after_r2SCAN": {"cell_angstrom": [10.5, 10.5, 31.0], "elements": "Si O O O O O O Si O Si O O Si O Si Si O O O O O O O Si O Si Si Si O Si O O Si O Si O O O Si Si O O O O O O Si Si O O O O O O Si Si O O O O O Si Si O O O O Si O Si O Si O Hf Hf O Hf Hf Hf O O Hf Hf O O Hf Hf O Hf O O O O O O O Hf O Hf Hf O O O Hf O O O O O O Hf O O Hf O O O Hf O O O Hf O O O Hf O Hf O O O O O O O Hf Hf O Hf Hf O O O O O O O O O O U O O O O O U U O U O O U O O U O O O O O O O U U O", "tags": "00010101010100010110011010101001110000010110100111100011001011001011111012222121222122121121212221111221221122111111122222211221112121211221211111111111111111111111111111111111", "positions_angstrom": [[4.192, 7.309, 6.451], [10.113, 2.678, 7.127], [5.676, 0.878, 5.329], [3.455, 0.2, 14.847], [7.445, 2.252, 6.834], [2.57, 5.995, 14.322], [2.158, 2.069, 6.605], [5.435, 8.509, 11.919], [2.629, 6.923, 6.223], [0.269, 2.813, 12.231], [1.363, 6.406, 8.552], [2.332, 6.211, 11.034], [7.486, 5.762, 8.785], [6.693, 7.176, 8.672], [5.198, 10.013, 6.148], [8.431, 0.294, 9.97], [8.448, 8.192, 6.584], [7.77, 5.1, 10.221], [10.042, 8.433, 12.72], [10.499, 6.681, 6.184], [5.989, 3.708, 5.461], [4.105, 4.643, 12.331], [0.718, 8.223, 10.376], [3.377, 1.341, 7.401], [9.696, 10.388, 10.913], [1.363, 6.176, 6.924], [7.962, 8.821, 20.813], [5.959, 2.256, 6.211], [5.397, 10.024, 12.506], [1.162, 3.162, 7.287], [6.44, 9.789, 7.169], [8.619, 5.797, 12.539], [1.067, 6.657, 10.115], [8.835, 9.868, 14.899], [8.837, 1.728, 7.432], [5.156, 6.067, 6.092], [8.263, 9.516, 8.987], [6.666, 4.734, 7.831], [5.213, 7.354, 9.289], [9.059, 5.006, 11.205], [4.788, 8.552, 5.545], [5.502, 2.21, 12.303], [4.785, 6.041, 10.147], [4.737, 2.256, 7.311], [7.052, 0.57, 10.763], [1.644, 3.34, 8.843], [6.424, 5.077, 6.237], [6.368, 0.836, 12.212], [7.66, 0.974, 13.185], [0.894, 3.938, 13.255], [9.438, 3.47, 11.562], [8.926, 6.031, 8.102], [8.643, 1.626, 9.039], [3.774, 10.405, 6.817], [4.075, 2.989, 12.176], [7.423, 6.664, 13.195], [4.245, 7.67, 8.049], [7.83, 5.786, 5.736], [5.23, 8.607, 10.314], [1.404, 4.589, 6.6], [1.535, 10.054, 12.171], [0.256, 9.299, 11.505], [8.938, 6.659, 6.591], [8.978, 0.225, 6.819], [8.573, 9.942, 21.818], [2.813, 1.052, 8.898], [10.342, 5.723, 10.575], [2.302, 2.289, 9.879], [1.179, 2.164, 11.045], [3.862, 6.027, 11.498], [6.906, 7.889, 12.277], [8.029, 9.513, 7.377], [1.165, 9.627, 21.888], [10.105, 1.729, 25.152], [4.857, 9.562, 24.051], [1.358, 8.123, 25.575], [6.606, 1.727, 25.152], [10.278, 0.659, 21.504], [10.105, 6.978, 25.15], [8.327, 3.554, 14.425], [3.107, 8.446, 23.758], [8.355, 9.565, 24.054], [3.106, 6.975, 25.148], [4.409, 4.004, 21.87], [1.352, 5.683, 25.517], [1.356, 4.312, 24.049], [6.817, 5.959, 21.467], [8.351, 5.685, 25.524], [1.961, 9.366, 20.082], [10.004, 5.578, 19.821], [8.357, 2.877, 25.578], [9.01, 2.216, 21.217], [6.606, 3.198, 23.762], [7.125, 1.48, 19.568], [8.357, 8.126, 25.578], [4.855, 8.124, 25.576], [8.354, 4.315, 24.052], [10.5, 5.984, 15.076], [3.44, 3.908, 17.968], [3.23, 2.245, 21.357], [3.235, 5.249, 19.509], [3.106, 3.195, 23.757], [4.854, 2.874, 25.576], [5.111, 10.442, 19.678], [8.351, 0.436, 25.526], [10.094, 0.476, 23.567], [2.204, 2.953, 16.719], [2.934, 2.658, 19.409], [1.358, 2.874, 25.576], [3.101, 0.471, 23.566], [10.234, 3.986, 21.005], [6.217, 5.707, 13.628], [10.396, 3.686, 16.01], [3.062, 7.046, 18.593], [1.237, 7.916, 18.544], [1.179, 2.116, 21.589], [3.847, 8.83, 18.992], [1.356, 9.562, 24.05], [10.104, 8.45, 23.763], [6.601, 0.475, 23.566], [1.352, 0.433, 25.519], [4.856, 4.313, 24.049], [3.102, 5.721, 23.565], [5.389, 3.338, 17.853], [5.417, 0.47, 17.838], [6.606, 6.975, 25.151], [6.6, 5.724, 23.564], [6.978, 2.539, 21.204], [10.58, 2.96, 18.987], [8.943, 8.604, 19.527], [4.856, 0.432, 25.522], [1.959, 0.238, 17.643], [6.607, 8.448, 23.763], [1.446, 4.627, 21.862], [10.093, 5.725, 23.565], [6.881, 1.744, 17.616], [9.894, 7.185, 18.634], [10.105, 3.199, 23.763], [3.106, 1.726, 25.149], [3.234, 5.776, 21.495], [4.855, 5.682, 25.521], [6.463, 9.24, 20.41], [2.475, 7.424, 20.633], [5.217, 1.513, 21.235], [3.037, 2.337, 13.234], [10.474, 1.535, 13.221], [1.311, 9.091, 14.725], [6.914, 6.614, 19.339], [6.643, 5.459, 16.142], [8.797, 5.981, 17.329], [6.562, 5.112, 18.224], [8.024, 7.444, 21.651], [7.87, 3.664, 17.44], [8.287, 4.424, 21.934], [10.877, 0.182, 19.604], [3.624, 2.811, 10.625], [4.692, 6.055, 15.137], [8.674, 4.901, 15.7], [8.157, 7.136, 14.594], [1.594, 4.549, 15.198], [6.552, 4.232, 20.154], [4.152, 4.288, 15.412], [10.054, 8.169, 14.768], [3.248, 0.287, 20.556], [0.54, 1.096, 15.582], [1.917, 0.574, 14.023], [8.933, 1.248, 17.083], [2.248, 5.563, 16.986], [4.676, 6.01, 17.578], [5.03, 7.797, 15.187], [5.01, 6.652, 21.539], [6.909, 1.522, 15.57], [9.925, 8.153, 16.674], [0.74, 1.55, 17.883], [8.741, 1.336, 14.92], [4.324, 7.359, 12.388]]}, "run_times": ["melt and quench of 2 cells with the learned potential PET-MAD, 64 runs (176 atoms): 2,322 to 5,152 s each on 4 vCPUs (AMD EPYC, Intel Xeon).", "r²SCAN relaxation, 127 runs (176 atoms): 468 to 9,899 s each on 16 vCPUs (AMD EPYC, Intel Xeon).", "HSE06 single point, 4 runs (176 atoms): 691 to 1,403 s each on 16 vCPUs (AMD EPYC, Intel Xeon)."]}